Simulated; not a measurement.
{"formula": "K4Y3NpSe8", "space_group": "R-3m", "property": "altermagnetism and spin splitting", "method": {"name": "r²SCAN+rVV10", "program": "dft", "known_error": "Its classing of a given order agreed with a second analysis for all 137 antiferromagnets in our tests, so it is as sure as the calculated order and structure."}, "notes": ["These values belong to the calculated collinear order, which may well not be the real one, and another order would have others.", "The values leave out spin–orbit coupling.", "The remaining notes are on the crystal's structure and ground state.", "A partly filled 5f shell has several states in r²SCAN, and a calculation can end in one that is up to 0.1 eV per atom above the lowest, with another gap and another ranking of the magnetic orders.", "The moments on neptunium are the spins alone, without the orbital moment, which opposes the spin and is usually as large or larger. The real moments on neptunium, and their order, may be quite different, or they may vanish.", "r²SCAN puts the filled 5f levels of neptunium too high and the empty ones too low, so the real gap may be much wider than r²SCAN's.", "With spin–orbit coupling a gap in r²SCAN+rVV10 is usually too narrow, so it needn't be nearer the real one than the gap without.", "r²SCAN+rVV10 can choose the wrong magnetic order, or give one to a crystal that really has none."], "caution": "The crystal's structure or ground state is in some doubt; see the notes after the results.", "values": {"is_altermagnet": false, "largest_spin_moment_within_a_sphere_μB": 3.73}, "structure": {"cell": {"a": 8.422, "c": 22.664}, "sites": [["K", "3a", 0, 0, 0], ["K", "9e", 0.5, 0, 0], ["Y", "9d", 0.5, 0, 0.5], ["Np", "3b", 0, 0, 0.5], ["Se", "6c", 0, 0, 0.2359], ["Se", "18h", 0.1637, 0.8363, 0.0968]], "relaxed_in": "r²SCAN+rVV10", "starting_structure": "a calculated one from the Alexandria database"}, "ground_state": {"method": "r²SCAN+rVV10", "program": "dft", "energy_above_hull_meV_per_atom": 2, "magnetic_order": "antiferromagnetic"}, "notes_on_the_results": {"notes": ["In the calculated order, spins are opposed in 2/3 of the Np–Np pairs at 8.42 Å and in 1/3 at 8.98 Å. The real crystal's pattern can be another.", "It isn't an altermagnet, since a translation takes one spin's atoms to the other's, which makes the two spins' bands the same at every k-point. None of the orders that were searched is one.", "The remaining notes are on the crystal's structure and ground state.", "The ground state's band edges weren't searched for again with spin–orbit coupling, so its gap with that may be too wide."]}}